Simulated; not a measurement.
{"formula": "RaCuAmO2(BO3)", "space_group": "P4bm", "property": "electric field gradients and quadrupole couplings", "method": {"name": "r²SCAN+U (U = 3 eV on Cu)", "program": "dft", "known_error": "In our tests on 74 crystals, none a known magnet or with a U, 83 quadrupole couplings lay typically 10% from the measured ones, but small ones can be far off, and in four salts with nearly degenerate d orbitals Fe's Mössbauer splittings were mostly 1.6 to 3 times too large."}, "notes": ["The gradients are for atoms at rest. Vzz is the tensor's principal value of largest size. A coupling is the size of eQVzz/h, for the isotope's tabulated quadrupole moment Q (Stone, IAEA, INDC(NDS)-0833, 2021). A site's number counts its element's sites in the structure's order.", "Spin–orbit coupling is left out, which can move the gradients at and beside Am. In our tests it moved some heavy elements' by next to nothing, and Bi's in Bi₂Se₃ by over half.", "We haven't compared a gradient at Ra with measurement, so the known error doesn't cover it.", "The gradients are those of the magnetic state, whose order, uneven filling of the orbitals or slight distortion can give a site a gradient or an asymmetry that the structure's symmetry forbids. Where it makes a site's atoms differ, the largest is given. An NQR line leaves out the hyperfine field of that order, which would split it.", "The remaining notes are on the crystal's structure and ground state.", "Nearly all the compounds of Am and Ra from which the hull is built are copies of like elements' compounds, so a missing competing phase is likelier than usual.", "A partly filled 5f shell has several states in r²SCAN, and a calculation can end in one that is up to 0.1 eV per atom above the lowest, with another gap and another ranking of the magnetic orders. In our tests against measurement, r²SCAN bound trivalent americium too weakly, by about 0.8 eV for each Am atom, and tetravalent by 0.4. So it can make americium divalent where it really isn't.", "The ground state's moments on americium are the spins alone, without the orbital moments that spin–orbit coupling brings. In trivalent americium, the usual kind, the orbital moment cancels the spin, so americium may really have no moment.", "r²SCAN puts the filled 5f levels of americium too high and the empty ones too low, so the real gap may be much wider than r²SCAN's, as it was by 1.5 to 2 eV in our tests of three dioxides.", "The ground state's two gaps alone don't show whether spin–orbit coupling has inverted the bands.", "With spin–orbit coupling a gap in r²SCAN+U is usually too narrow, unless the bands are inverted, so it needn't be nearer the real one than the gap without.", "r²SCAN+U can choose the wrong magnetic order, or give one to a crystal that really has none."], "caution": "The crystal's structure or ground state is in some doubt; see the notes after the results.", "values": {"sites": {"Ra": {"Vzz_1e21_V_per_m2": 18.1, "asymmetry": 0.01}, "Cu": {"Vzz_1e21_V_per_m2": -7.59, "asymmetry": 0.05, "Vzz_axis": "along c", "isotope": "63Cu", "quadrupole_coupling_size_MHz": 40.4, "highest_NQR_line_MHz": 20.2}, "Am": {"Vzz_1e21_V_per_m2": null}, "B": {"Vzz_1e21_V_per_m2": 2.75, "asymmetry": 0.01, "isotope": "11B", "quadrupole_coupling_size_MHz": 2.7, "highest_NQR_line_MHz": 1.35}, "O1": {"Vzz_1e21_V_per_m2": -6.48, "asymmetry": 0.69, "isotope": "17O", "quadrupole_coupling_size_MHz": 4.01, "highest_NQR_line_MHz": 1.12}, "O2": {"Vzz_1e21_V_per_m2": -5.56, "asymmetry": 0.71, "isotope": "17O", "quadrupole_coupling_size_MHz": 3.44, "highest_NQR_line_MHz": 0.955}, "O3": {"Vzz_1e21_V_per_m2": 9.58, "asymmetry": 0.16, "isotope": "17O", "quadrupole_coupling_size_MHz": 5.93, "highest_NQR_line_MHz": 1.77}}}, "structure": {"cell": {"a": 5.554, "c": 7.601}, "sites": [["Ra", "2a", 0, 0, 0], ["Cu", "2b", 0.5, 0, 0.2848], ["Am", "2a", 0, 0, 0.4958], ["B", "2b", 0.5, 0, 0.7557], ["O", "2b", 0.5, 0, 0.9379], ["O", "4c", 0.155, 0.655, 0.6689], ["O", "4c", 0.2513, 0.7513, 0.2987]], "relaxed_in": "r²SCAN+U (U = 3 eV on Cu)", "starting_structure": "a guess, made by putting other elements into another crystal's structure, with its cell estimated from like compounds, by learned potentials and a fit to DFT's volumes"}, "ground_state": {"method": "r²SCAN+U", "program": "dft", "energy_above_hull_meV_per_atom": 50, "magnetic_order": "antiferromagnetic"}, "notes_on_the_results": {"notes": ["In 10²¹ V/m², Vzz comes out as +7.27 (asymmetry 0.13) at Am. That isn't given as a value, since the f shell may be partly filled, and this calculation can't be relied on for which of its orbitals are filled.", "By Löwdin's projections, Cu's d orbitals hold 9.36 electrons, and dxy + dx²−y² − (dxz + dyz)/2 − dz² is −0.53, with z along the axis of Vzz. These counts move charge from anions to cations, so they compare only between sites with like neighbours, and to about 0.03 electron. A positive imbalance makes Vzz more positive, but uneven p orbitals, which aren't counted, often outweigh it.", "The remaining notes are on the crystal's structure and ground state.", "The lowest calculated mixture of competing phases rests on the fitted energy of Cu, with which that metal's compounds are usually off by 0.1 eV for each of its atoms, and seldom by over 0.3. Alloys and other metal-rich compounds of Cu are left out in r²SCAN+U, and one of them might lower the mixture.", "The electrons with a U may settle in several states, and this is the lowest that a search found in this cell."]}, "run_times": {"this_property": ["r²SCAN+U single point with electric field gradients (18 atoms, 200 k-points, spin-polarised): 5.4 min on 16 vCPUs (Intel Xeon).", "r²SCAN+U single point (18 atoms, 200 k-points, spin-polarised): 2.3 min on 16 vCPUs (Intel Xeon).", "Together these used 2.0 vCPU-hours."]}}